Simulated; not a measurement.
{"formula": "BaSnSeS", "space_group": "P6_3mc", "property": "dielectric response", "method": {"name": "r²SCAN perturbation theory for the field, and r²SCAN+rVV10 finite displacements for the vibrations, at 0 K", "program": "dft", "known_error": "In our tests against measurements, in r²SCAN, electronic permittivities of main-group and closed-shell compounds were typically 4% too high (65 crystals), and static ones from 20 to 40 were 16% off (20, mostly measured at room temperature)."}, "notes": ["In our tests on crystals that have gaps under 1.5 eV and no Pb or Bi, the electronic permittivity was up to 40% off.", "The indices and the reflectance, at normal incidence, hold well below the gap and above the vibrations, and the polarisability is by Clausius and Mossotti's relation. A single permittivity is a mean over directions, and the single index and the reflectance follow from the mean electronic permittivity. The principal indices are listed lowest first, and the birefringence is their spread.", "Tensors have x along a and y in the plane of a and b, and a Born tensor is that of the atom at its site's listed position, with a row for each direction of the field.", "The listed frequencies are harmonic, at Γ and transverse, with each degenerate set given once. Stability away from Γ wasn't calculated.", "The values leave out spin–orbit coupling."], "caution": "Some of these results are doubtful; see the notes after them.", "values": {"static_permittivity": 20.4, "electronic_permittivity": 8.41, "ionic_permittivity": 12.0, "refractive_index": 2.9, "principal_refractive_indices": [2.645, 3.018, 3.018], "birefringence": 0.373, "reflectance_below_the_gap": 0.237, "electronic_polarisability_Å3_per_formula_unit": 22.5, "static_permittivity_tensor": [[21.5, 0, 0], [0, 21.5, 0], [0, 0, 18.2]], "electronic_permittivity_tensor": [[9.11, 0, 0], [0, 9.11, 0], [0, 0, 7.0]], "born_charges_e": [{"site": "Ba", "mean": 2.87, "tensor": [[2.87, 0, 0], [0, 2.87, 0], [0, 0, 2.86]]}, {"site": "Sn", "mean": 2.57, "tensor": [[2.52, 0, 0], [0, 2.52, 0], [0, 0, 2.66]]}, {"site": "Se", "mean": -2.95, "tensor": [[-3.61, 0, 0], [0, -3.61, 0], [0, 0, -1.62]]}, {"site": "S", "mean": -2.49, "tensor": [[-1.78, 0, 0], [0, -1.78, 0], [0, 0, -3.9]]}], "infrared_active_frequencies_cm-1": [53, 71, 104, 110, 206, 283], "permittivity_that_each_adds": [3.34, 2.95, 0.01, 4.13, 0.82, 0.78], "other_optical_frequencies_cm-1": [27, 49, 73, 77, 110, 125, 206, 334], "highest_polar_longitudinal_frequency_cm-1": 330}, "structure": {"cell": {"a": 5.077, "c": 11.851}, "sites": [["Ba", "2b", "1/3", "2/3", 0], ["Sn", "2a", 0, 0, 0.2239], ["Se", "2b", "1/3", "2/3", 0.6984], ["S", "2a", 0, 0, 0.4322]], "relaxed_in": "r²SCAN+rVV10", "starting_structure": "a calculated one from the Alexandria database"}, "ground_state": {"method": "r²SCAN+rVV10", "program": "dft", "energy_above_hull_meV_per_atom": 147, "magnetic_order": "none"}, "notes_on_the_results": {"notes": ["The least direct gap is only 1.21 eV in r²SCAN+rVV10, whose gaps are usually too narrow, so the electronic permittivity and the figures that grow with it may be too large. In our tests r²SCAN's ε∞ was 7% above measurement in GaAs, but 29% in Cu₂O, whose band edge has d states.", "Of the 12.0 that the ions add to the mean permittivity, 4.13 comes from the vibration at 110 cm⁻¹ (kinetic energy 52% Se and 47% Sn), 3.34 from that at 53 cm⁻¹ (48% Ba, 26% Se and 20% Sn) and 2.95 from that at 71 cm⁻¹ (59% Ba and 30% Se). The polar vibrations' mean frequency, weighted by what each adds and taken over inverse squares, is 75 cm⁻¹.", "The lowest optical vibration's kinetic energy is 37% Ba, 29% Sn and 28% Se, and the highest one's 84% S and 15% Sn.", "In this method a strain lowers the structure's energy, so it is mechanically unstable, and these values are for it undistorted.", "The remaining notes are on the crystal's structure and ground state.", "At its size, the gap in r²SCAN+rVV10 is typically 20 to 40% too narrow, by our tests, and can be under half the real one."]}, "run_times": {"this_property": ["r²SCAN+rVV10 finite-difference Γ-point phonons with their ground state (8 atoms, 108 k-points): 44 s on 16 vCPUs (Intel Xeon).", "r²SCAN DFPT permittivity and Born charges with their ground state (8 atoms, 108 k-points, 324-point k-mesh for the density and further k-points of its own for the field's response): 1.8 min on 16 vCPUs (Intel Xeon).", "Together these used 40 vCPU-minutes."]}}